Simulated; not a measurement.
{"formula": "Cu3ZnF8", "space_group": "Cm", "property": "electric field gradients and quadrupole couplings", "method": {"name": "r²SCAN+U (U = 3 eV on Cu)", "program": "dft", "known_error": "In our tests on 74 crystals, none a known magnet or with a U, 83 quadrupole couplings lay typically 10% from the measured ones, but small ones can be far off, and in four salts with nearly degenerate d orbitals Fe's Mössbauer splittings were mostly 1.6 to 3 times too large."}, "notes": ["The gradients are for atoms at rest. Vzz is the tensor's principal value of largest size. A coupling is the size of eQVzz/h, for the isotope's tabulated quadrupole moment Q (Stone, IAEA, INDC(NDS)-0833, 2021). A site's number counts its element's sites in the structure's order.", "The gradients are those of the magnetic state, whose order, uneven filling of the orbitals or slight distortion can give a site a gradient or an asymmetry that the structure's symmetry forbids. Where it makes a site's atoms differ, the largest is given. An NQR line leaves out the hyperfine field of that order, which would split it.", "The remaining notes are on the crystal's structure and ground state.", "In our tests on five chlorides and bromides, the gap in r²SCAN with a U was up to 1.5 eV too narrow. We have tested no fluoride, whose gap may be several eV too narrow.", "r²SCAN+U can choose the wrong magnetic order, or give one to a crystal that really has none."], "caution": "Some of these results are doubtful; see the notes after them.", "structure": {"cell": {"a": 13.474, "b": 3.833, "c": 6.598, "beta": 110.52}, "sites": [["Cu", "2a", 0, 0, 0], ["Cu", "2a", 0.0967, 0, 0.5875], ["Cu", "2a", 0.2994, 0, 0.0049], ["Zn", "2a", 0.3915, 0, 0.5945], ["F", "2a", 0.0762, 0, 0.2961], ["F", "2a", 0.1303, 0, 0.8865], ["F", "2a", 0.267, 0, 0.6942], ["F", "2a", 0.3135, 0, 0.2947], ["F", "2a", 0.4766, 0, 0.9662], ["F", "2a", 0.5401, 0, 0.5699], ["F", "2a", 0.8345, 0, 0.0159], ["F", "2a", 0.9229, 0, 0.681]], "relaxed_in": "r²SCAN+U (U = 3 eV on Cu)", "starting_structure": "a calculated one from the Alexandria database"}, "values": {"sites": {"Cu1": {"Vzz_1e21_V_per_m2": -27.4, "asymmetry": 0.47, "Vzz_axis": "at 89° to its shortest bond (to F)", "isotope": "63Cu", "quadrupole_coupling_size_MHz": 146, "highest_NQR_line_MHz": 75.4}, "Cu2": {"Vzz_1e21_V_per_m2": 21.8, "asymmetry": 0.49, "Vzz_axis": "towards a neighbouring F", "isotope": "63Cu", "quadrupole_coupling_size_MHz": 116, "highest_NQR_line_MHz": 60.1}, "Cu3": {"Vzz_1e21_V_per_m2": -22.7, "asymmetry": 0.81, "Vzz_axis": "at 87° to its shortest bond (to F)", "isotope": "63Cu", "quadrupole_coupling_size_MHz": 121, "highest_NQR_line_MHz": 66.6}, "Zn": {"Vzz_1e21_V_per_m2": 1.07, "asymmetry": 0.79, "isotope": "67Zn", "quadrupole_coupling_size_MHz": 3.15, "highest_NQR_line_MHz": 0.862}, "F1": {"Vzz_1e21_V_per_m2": 16.7, "asymmetry": 0.16}, "F2": {"Vzz_1e21_V_per_m2": -8.78, "asymmetry": 0.84}, "F3": {"Vzz_1e21_V_per_m2": -9.29, "asymmetry": 0.31}, "F4": {"Vzz_1e21_V_per_m2": 14.4, "asymmetry": 0.15}, "F5": {"Vzz_1e21_V_per_m2": 10.3, "asymmetry": 0.26}, "F6": {"Vzz_1e21_V_per_m2": -9.82, "asymmetry": 0.45}, "F7": {"Vzz_1e21_V_per_m2": 11.3, "asymmetry": 0.67}, "F8": {"Vzz_1e21_V_per_m2": -8.23, "asymmetry": 0.26}}}, "ground_state": {"method": "r²SCAN+U", "program": "dft", "energy_above_hull_meV_per_atom": 77, "magnetic_order": "antiferromagnetic"}, "notes_on_the_results": {"notes": ["By Löwdin's projections, Cu1's d orbitals hold 9.13 electrons, and dxy + dx²−y² − (dxz + dyz)/2 − dz² is −0.78, with z along the axis of Vzz; Cu2's d orbitals hold 9.15 electrons, and dxy + dx²−y² − (dxz + dyz)/2 − dz² is +0.77, with z along the axis of Vzz; Cu3's d orbitals hold 9.14 electrons, and dxy + dx²−y² − (dxz + dyz)/2 − dz² is −0.73, with z along the axis of Vzz. These counts move charge from anions to cations, so they compare only between sites with like neighbours, and to about 0.03 electron. A positive imbalance makes Vzz more positive, but uneven p orbitals, which aren't counted, often outweigh it.", "Where the asymmetry is near 1, Vzz's sign and axis say little.", "The remaining notes are on the crystal's structure and ground state.", "The electrons with a U may settle in several states, and this is the lowest that a search found in this cell."]}, "run_times": {"this_property": ["r²SCAN+U single point with electric field gradients (24 atoms, 144 k-points, spin-polarised): 2.8 min on 16 vCPUs (AMD EPYC).", "r²SCAN+U single point (24 atoms, 144 k-points, spin-polarised): 3.3 min on 16 vCPUs (AMD EPYC).", "Together these used 97 vCPU-minutes."]}}